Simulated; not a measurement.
{"film": "amorphous In–Ga oxide (In:Ga = 1:2)", "defect": "an oxygen vacancy", "method": "Plane-wave PAW DFT in VASP 6.6.1, with the potentials In_d, Ga_d_GW, Zn, O and H, at 450 eV, in a periodic amorphous cell of about 72 metal atoms, made self-consistent at the one k-point (¼, ¼, ¼). Each run begins with a rough one in PBEsol, which in a charged cell gives a BRMIX warning, as it starts from neutral atoms. Every run is a single point at a structure that r²SCAN relaxed in our DFT code, in a cell that a learned potential had quenched. A defect's structure is a minimum from a search about one site. It needn't be the lowest there, nor its charge the stable one. The cell has one defect for about 100 O, and a uniform background cancels any charge. Its O are matched to the perfect film's by the least movement, which also names any vacant site, and a distance from the defect is from the nearest of that site and its H. r²SCAN and LAK are meta-GGAs, and HSE06 is a screened hybrid. A shift is a core electron's binding energy, as XPS sees it, less its element's mean in the perfect cell. An initial-state shift has no hole, and is that of the depth of r²SCAN's 1s level, for the metals too. A shift with the hole comes from the cost in total energy of taking an electron from one atom's O 1s, In 3d, Ga 2p or Zn 2p shell and out of the cell, while the valence electrons relax, without spin, and the atoms and the other core electrons are held. That cost less the 1s level's depth is set against its mean over eight O, or two atoms of that metal, drawn at random from the perfect cell, and the difference is added to the initial-state shift. A defect's cell is aligned with the perfect one on the levels of the half of the atoms that lie furthest from the defect. The atoms described are any hydroxyl's O, the nearest metal to any H on metal and, where electrons are trapped, the nearby metal or pair of metals whose spheres gain most s electrons in r²SCAN. Beside an H, those must also match the metals that hold the electrons in our DFT code. If that leaves no O or no metal, the most changed one is added, which is that within 4 Å whose 1s level the defect moves most, up or down. In, Ga and Zn count as bonded to O within 2.65, 2.35 and 2.5 Å, and to H within 2.45, 2.2 and 2.25, and H to O within 1.3.", "film's_making": "The film is modelled by 8 cubic, periodic and stoichiometric cells of 180 atoms, with no surface and no hydrogen of their own. A learned potential cooled each from a melt, at 10 K/ps from 1,900 to 700 K, at no pressure. r²SCAN relaxed the cells to zero pressure, though a cube keeps a shear stress of about 1 GPa, and aged them: it put a vacancy (neutral, and +2) or a proton at each O, or a hydride beside each metal atom, relaxed, undid that and relaxed again, and kept any form that was over 0.04 eV lower with no O–O or metal–metal bond. A wider search can still find lower ones. A sputtered or ALD film isn't made so, and its structure may differ.", "known_errors": "An initial-state shift can have the wrong sign beside a defect: in our first 450 or so defects, r²SCAN's hole added 0.4 to 1.0 eV at a hydroxyl, and took 0.3 to 1.0 eV from a metal with trapped electrons, 0.2 ± 0.1 from a hydride's metal and 0.1 ± 0.2 from an O beside a vacancy. Beside a charged defect that was alone, with no free carriers, the shifts would be roughly 0.2 eV higher for each positive charge and lower for each negative one, which can be 100% of them, and that isn't added. The few drawn atoms leave the zero of the shifts with a hole unsure by about 0.04 eV, or 8% of a shift of 0.5 eV. In five defects' cells, a cutoff of 600 eV or four k-points moved r²SCAN's shifts by at most 0.01 eV, or 2% of their mean size. Between gases, such shifts were within about 5% of those of PySCF with all electrons, though each metal had only two or three gases. No larger cell was tried, and no second code has repeated a film.", "lab_check": "Against hydroxyls' measured O 1s shifts in eight crystalline hydroxides and oxyhydroxides, r²SCAN's were 14% (0.16 eV) off on average, mostly too small, which passes our bar of 25%. LAK's and HSE06's were 12% off. In amorphous InGaZnO₄, ZnGa₂O₄ and ZnAl₂O₄, seven separations of O 1s from a metal's line, less the same in that metal's own oxide, were 92% (0.23 eV) off in r²SCAN, which misses that bar, though the sources themselves scatter by 0.1 to 0.3 eV. The shifts of metal–metal bonds in GaSe and InSe had the right sign and were 33% too small, but are too few for a test. No shift at a vacancy or a hydride was checked.", "series": "XPS shifts: oxygen vacancies in amorphous In–Ga oxide (In:Ga = 1:2)", "cell": {"name": "cell 3, site 164", "atoms_with_no_defect": "In24 Ga48 O108", "side_Å": 12.97, "film's_density_g/cm³": 5.82}, "charge": "0", "metals_about_the_vacant_site_in_the_perfect_film": "InGa2", "atoms_within_4_Å_of_the_defect_or_described_below,_by_their_numbers_in_this_cell,_xyz_in_Å": "the vacant site: 0.00 0.00 0.00; Ga 49: 0.95 0.14 0.80; O 122: 0.69 1.99 0.66; In 1: 1.05 -1.30 -1.46; O 82: 0.32 -0.72 2.45; Ga 69: -0.60 2.44 -0.60; Ga 60: -1.55 -1.37 1.93; O 145: -2.17 0.43 1.93; O 107: -0.79 -2.40 -1.51; O 129: 2.73 -0.03 -1.24; O 171: -2.35 1.76 -0.82; O 98: 2.82 -0.90 1.32; O 104: 0.22 -0.43 -3.24; O 115: 0.07 2.57 -2.29; O 93: 1.34 -3.21 -0.02; O 162: -2.75 -2.07 0.61; Ga 68: -0.57 -3.48 -0.09; O 125: -0.63 -3.05 1.72; In 11: 1.46 -2.63 2.03; Ga 38: -3.30 1.32 0.76; Ga 71: 0.20 1.32 -3.65", "about_this_form": ["In r²SCAN this form's highest filled level lies 0.3 to 0.7 eV under the conduction edge. "], "atoms": [{"line": "O 1s of atom 122", "is": "the most changed O within 4 Å", "neighbours_(and_how_many_O_each_metal_has)": "Ga at 1.86 Å (4 O), Ga at 1.87 Å (3 O), In at 2.27 Å (6 O)", "from_the_defect_Å": 2.2, "in_the_perfect_film": "Ga at 1.85 Å (5 O), Ga at 1.94 Å (5 O), In at 2.14 Å (6 O)", "moved_from_there_Å": 0.45, "initial-state_shift_in_r²SCAN_eV": -0.05, "of_which_the_change_from_the_perfect_film_eV": 0.5, "shift_with_the_hole_eV": {"r²SCAN": -0.26, "LAK": -0.25, "HSE06": -0.28}}, {"line": "Ga 2p of atom 49", "is": "a metal with a share of the trapped electrons", "neighbours": "O at 1.87, 1.96 and 2.21 Å; nearest metal In at 2.68 Å", "from_the_defect_Å": 1.25, "in_the_perfect_film": "O at 1.85, 1.94, 1.94, 2.03 and 2.11 Å; nearest metal Ga at 2.86 Å", "moved_from_there_Å": 0.73, "s_electrons_gained_in_r²SCAN": 0.19, "initial-state_shift_in_r²SCAN_eV": 0.07, "of_which_the_change_from_the_perfect_film_eV": 0.05, "shift_with_the_hole_eV": {"r²SCAN": -0.48, "LAK": -0.52, "HSE06": -0.54}}, {"line": "In 3d of atom 1", "is": "a metal with a share of the trapped electrons", "neighbours": "O at 2.12, 2.14, 2.14, 2.15 and 2.40 Å; nearest metal Ga at 2.68 Å", "from_the_defect_Å": 2.22, "in_the_perfect_film": "O at 2.09, 2.12, 2.13, 2.17, 2.19 and 2.35 Å; nearest metal Ga at 3.03 Å", "moved_from_there_Å": 0.1, "s_electrons_gained_in_r²SCAN": 0.07, "initial-state_shift_in_r²SCAN_eV": -0.46, "of_which_the_change_from_the_perfect_film_eV": 0.19, "shift_with_the_hole_eV": {"r²SCAN": -0.86, "LAK": -0.94, "HSE06": -0.95}}], "other_atoms_within_4_Å": {"columns": "the atom (and its neighbours), its distance from the defect in Å, its initial-state shift in r²SCAN, and the change in that from the perfect film, in eV", "rows": ["O 82 (InGa3) 2.57 0.05 -0.01", "Ga 69 (4 O, was 5 O) 2.58 0.25 0.39", "Ga 60 (5 O) 2.83 -0.37 -0.05", "O 145 (InGa2) 2.93 0.09 -0.23", "O 107 (In2Ga) 2.94 -0.60 0.08", "O 129 (In2Ga) 3.00 -0.46 -0.14", "O 171 (Ga3) 3.05 0.77 0.43", "O 98 (InGa3) 3.24 0.26 -0.32", "O 104 (In2Ga) 3.27 -0.36 0.12", "O 115 (InGa2) 3.44 0.05 0.29", "O 93 (In3Ga) 3.47 -0.35 -0.13", "O 162 (In2Ga) 3.50 -0.77 0.03", "Ga 68 (4 O) 3.52 -0.24 0.01", "O 125 (InGa2) 3.56 -0.50 -0.01", "In 11 (6 O) 3.63 -0.16 -0.14", "Ga 38 (4 O) 3.64 0.17 0.00", "Ga 71 (4 O) 3.88 0.02 0.08"]}, "initial-state_shifts_in_r²SCAN_of_the_cell's_107_O": {"mean_change_from_the_perfect_film_of_the_12_within_4_Å_eV": 0.05, "greatest_eV": {"here": 1.04, "at_the_same_sites_in_the_perfect_film": 1.06}, "number_over_+0.8_eV": {"here": 1, "at_the_same_sites_in_the_perfect_film": 1}}, "mean_seconds_for_one_hole_on_16_vCPUs,_with_the_last_two_starting_from_r²SCAN's_orbitals": {"the start in PBEsol": 201, "r²SCAN": 341, "LAK": 457, "HSE06": 2516}, "run_times": ["r²SCAN ground state, with core levels and field gradients, in VASP, 2 runs (179 to 180 atoms): 732 to 1,068 s each on 16 vCPUs (Intel Xeon).", "single points with a core hole in r²SCAN, then LAK, then HSE06, in VASP, 3 runs (179 atoms): 2,294 to 5,105 s each on 16 vCPUs (AMD EPYC).", "LAK ground state, with core levels and field gradients, in VASP (179 atoms): 859 s on 16 vCPUs (AMD EPYC).", "HSE06 ground state, with core levels and field gradients, in VASP (179 atoms): 3,173 s on 16 vCPUs (Intel Xeon)."]}